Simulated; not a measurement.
{"step": "NiCl2* + H* → NiCl* + HCl*", "face": "NiSi(111)", "about": "Part of a network of reactions for the thermal atomic layer deposition of NiSi on itself. The slab was cut from the crystal at rev-vdW-DF2's lattice (a = 5.156, b = 3.364, c = 5.600 Å), and is 8.2 Å thick, with its lowest 57% of atoms held and Ni and Si outermost. In rev-vdW-DF2 it had the lowest surface energy, by only 1 to 3%, of 39 endings of 9 low-index faces that aren't polar, each in its smallest cell, at chemical potentials midway between those of the film's equilibria with its two neighbouring solids. In rev-vdW-DF2's tests of this slab with Cl, CO and an adatom, a finer k-mesh than the energies' moved an energy of adsorption by up to 0.01 eV (0.8%), a wider cell (where the site was the same) by 0.009 eV (0.7%), and more held layers by 0.03 eV (2.3%), where the percentages are of those energies' mean size.", "method": "Plane-wave PAW DFT in our DFT code. rev-vdW-DF2 made the structures and vibrations, from starts that learned potentials proposed, and r²SCAN+rVV10, optB88-vdW and RPBE are single points on those structures. optB88-vdW is close kin to rev-vdW-DF2, so their agreement shows little, and RPBE has no dispersion, so it binds large fragments too weakly. A star marks what is adsorbed. Each fragment is alone in its cell on a clean face, where a film that grows is crowded and rough. Energies are electronic, with no zero-point energy unless they say so. The slab is Ni42Si48, with its lowest 51 atoms held, in a cell of 1.16 nm² by 25 Å, with a dipole correction. Its k-mesh is 2×2 shifted for structures and 3×3 shifted for energies, which are extrapolated from a Gaussian smearing of 0.2 eV. Each energy had a search for lower electronic states. rev-vdW-DF2's also tested for a magnet, and the other methods have spin only where it found one. Wavenumbers are with the slab held still, so by the reduced mass the stretch of a bond to one of its atoms is too low, by up to about half where that atom is much the lighter. Reactants and products are each at their lowest found, and apart, from runs that aren't among those timed here. For a metal complex that any cycle doses, a whole silane, H2, O2, O3 and N2O, that is only among the forms in which it lands from the gas. Atoms count as bonded within 1.22 times the sum of their covalent radii plus 0.1 Å, and hollows of different stacking aren't told apart.", "search": "The learned potential PET-MAD began 18 scans and 40 guesses with the bonds half made, and refined the lowest, which it also tried at 24 other places. Another learned potential climbed from 32 copies of the lowest tops. DFT tried 3 of the lowest paths, and a lower one may exist. Moves between sites and conformers are taken to be faster than the step. One calculator jumped between all these structures, which is the likely cause of any warning on its trajectory's energy.", "known_errors": ["Against 15 barriers of small molecules on Ru, Rh, Ir and NiAl, derived from measurements (three are those of functionals that match molecular beams, one of them RPBE), the mean absolute error was 0.41 eV (46% of the mean size) in rev-vdW-DF2, 0.50 (55%) in r²SCAN+rVV10, 0.35 (39%) in optB88-vdW and 0.16 (18%) in RPBE. On average rev-vdW-DF2 put the 7 from the gas 0.56 eV (77%) too low, the 5 splittings on the surface 0.29 eV (31%) too low and the 3 recombinations 0.28 eV (22%) too high. In rev-vdW-DF2, 29 differences between them of over 0.2 eV (0.87 on average) were 58% off, and 86% had the right sign. So rev-vdW-DF2 missed our pass mark (0.2 eV and 25%, with differences under 50% off and 85% right in sign). RPBE met it. Trends between faces are barely tested. No measured case had a halogen, a precursor or a large ligand, or was on Mo or a silicide.", "In all 26 whole reactions that were checked against tabulated enthalpies (of metal halides, carbonyls and RuO₄), all four methods put the way from the gaseous precursor to the film too far uphill, by a mean 1.6 to 1.9 eV a molecule (47% to 57% of the mean size). Their spread doesn't show this error, and how it's shared among the steps is unknown.", "A random 162 steps were searched again on PET-MAD alone, about three times as hard and from another seed. In rev-vdW-DF2 its top was over 0.1 eV lower (about 14% of a typical barrier) in 24, and that much higher in 11. Only 10 of the lower ones were converged saddles that lead to the products, and those were at most 0.5 eV lower.", "As a test of the program alone, VASP made r²SCAN+rVV10 single points on the same structures for 1099 steps of smaller fragments without spin. Its barriers differed from our DFT code's by a mean 0.004 eV (0.6% of their mean size), and by at most 0.03."], "outcome": "The top is a saddle that was converged on DFT's forces, with a negative curvature along its mode. DFT relaxations from its two sides gave the structures before and after it. Those could stop at 0.05 eV/Å, so either may be a shelf and no true minimum. It's the highest point of a path of several stages, not all of which DFT followed.", "top_above_the_reactants_eV": {"rev-vdW-DF2": 1.18, "r²SCAN+rVV10": 1.37, "optB88-vdW": 1.21, "RPBE": 1.08, "range": "0.29 eV, 24% of their mean size (0.19 eV without RPBE)"}, "reaction_energy_eV": {"rev-vdW-DF2": 1.14, "r²SCAN+rVV10": 1.37, "optB88-vdW": 1.16, "RPBE": 0.94, "range": "0.43 eV, 37% of their mean size (0.23 eV without RPBE)", "signs": "agree"}, "rates": {"about": "By transition-state theory, at kT/h over the highest in free energy of the top and the two sides, with no tunnelling, diffusion or count of equivalent paths. Where two fragments meet, a constant is per site, and is to be multiplied by both coverages. The adsorbate's atoms vibrate harmonically on a rigid slab, with imaginary modes and those under 50 cm⁻¹ raised to that, which understates the entropy of what is loosely bound.", "°C": [200, 300, 400], "forward": {"rev-vdW-DF2_zero_point_change_to_the_top_eV": -0.11, "rev-vdW-DF2_prefactor_over_the_top_at_300_°C_per_s": "1.0e+13", "log10_rate_constant_per_s": {"rev-vdW-DF2": [1.5, 3.6, 5.0], "r²SCAN+rVV10": [-0.5, 1.9, 3.6], "optB88-vdW": [1.2, 3.3, 4.8], "RPBE": [2.6, 4.4, 5.8], "range": [3.1, 2.5, 2.2], "range_without_RPBE": [2.0, 1.7, 1.4]}}, "backward": {"rev-vdW-DF2_zero_point_change_to_the_top_eV": -0.08, "rev-vdW-DF2_prefactor_over_the_top_at_300_°C_per_s": "6.9e+11", "log10_rate_constant_per_s": {"rev-vdW-DF2": [12.3, 12.2, 12.2], "r²SCAN+rVV10": [12.8, 12.6, 12.5], "optB88-vdW": [12.2, 12.2, 12.1], "RPBE": [11.3, 11.4, 11.5], "range": [1.5, 1.2, 1.0], "range_without_RPBE": [0.6, 0.4, 0.4]}}}, "in_rev-vdW-DF2": {"apart": {"NiCl2*": "Ni to 2 Ni and 3 Si; Cl to 1 Ni; Cl to 1 Si", "H*": "H to 1 Si", "NiCl*": "Ni to 2 Ni and 3 Si; Cl to 1 Si", "HCl*": "no bond to the slab"}, "along_the_path": {"before": {"eV_against_the_top_on_the_structures_mesh": -1.31, "parting_Ni1–Cl2_Å": 2.24, "forming_Cl2–H4_Å": 3.06, "bonded": "Ni to 2 Ni and 3 Si; Cl to 1 Ni; Cl to 1 Si; H to 1 Si"}, "top": {"eV_against_the_top_on_the_structures_mesh": 0.0, "parting_Ni1–Cl2_Å": 2.37, "forming_Cl2–H4_Å": 1.49, "bonded": "Ni to 2 Ni and 3 Si; Cl to 1 Si"}, "after": {"eV_against_the_top_on_the_structures_mesh": -0.02, "parting_Ni1–Cl2_Å": 2.52, "forming_Cl2–H4_Å": 1.35, "bonded": "Ni to 2 Ni and 3 Si; Cl to 1 Si"}}, "at_the_top": {"bonds_to_the_slab_Å": {"Ni1–Si(s)": [2.27, 2.32, 2.57], "Ni1–Ni(s)": [2.63, 2.64], "Cl3–Si(s)": [2.18]}, "own_bonds_Å": {"Ni1–Cl2": 2.37, "Ni1–Cl3": 2.36, "Cl2–H4": 1.49}, "bader_charge_e": -0.82, "bader_charges_e": {"Ni1": 0.05, "Cl2": -0.39, "Cl3": -0.67, "H4": 0.18}, "work_function_eV": {"clean": 4.92, "with_it": 5.05}, "d_band_centre_of_the_bonded_atoms_when_clean_eV": -2.1, "largest_move_of_a_slab_atom_Å": 0.13, "wavenumbers_cm-1": "403i 49 81 89 145 151 174 208 282 383 496 824", "structure_Å": "Ni1 0.00 0.00 0.74; Cl2 -1.16 0.94 2.58; Cl3 1.71 -0.92 2.09; H4 -2.27 1.48 1.73; Ni(s) 1.36 0.71 -1.39; Si(s) -0.67 1.65 -0.67; Si(s) -0.96 -1.88 -0.21; Ni(s) -2.43 -0.04 -0.29; Si(s) 2.26 -0.95 -0.01"}}, "notes_on_the_results": {"doubts": ["The minimum just before the top, with the reactants side by side, lies 0.16 eV below them apart, so the barrier from there is that much higher."]}, "run_times": ["a search for a fragment's poses with the learned potential PET-MAD (93 atoms): 832 s on 16 vCPUs (AMD EPYC).", "a search for a step's saddles with the learned potential PET-MAD (94 atoms): 1,684 s on 16 vCPUs (AMD EPYC).", "rev-vdW-DF2 search for a saddle and its ends in our DFT code, with the learned potential PET-MAD choosing the steps, 2 runs (94 atoms): 610 to 787 s each on 16 vCPUs (AMD EPYC).", "rev-vdW-DF2 relaxation of a slab in our DFT code (90 atoms): 40 s on 16 vCPUs (AMD EPYC).", "rev-vdW-DF2 single point on a slab in our DFT code, with a search for lower electronic states, 3 runs (90 to 94 atoms): 27 to 307 s each on 16 vCPUs (AMD EPYC).", "r²SCAN+rVV10 single point on a slab in our DFT code, with a search for lower electronic states, 2 runs (90 to 94 atoms): 126 to 179 s each on 16 vCPUs (AMD EPYC).", "optB88-vdW single point on a slab in our DFT code, with a search for lower electronic states, 2 runs (90 to 94 atoms): 44 to 72 s each on 16 vCPUs (AMD EPYC).", "RPBE single point on a slab in our DFT code, with a search for lower electronic states, 2 runs (90 to 94 atoms): 29 to 55 s each on 16 vCPUs (AMD EPYC).", "searches for saddles and their ends with a learned potential, and not DFT (94 atoms): 24 s on one shared H100.", "rev-vdW-DF2 force constants of an adsorbate by finite differences in our DFT code (94 atoms): 512 s on 16 vCPUs (AMD EPYC)."]}